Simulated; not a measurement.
{"formula": "SnTe0.233Sb0.767", "space_group": "Fm-3m", "property": "random alloy", "of": {"alloy": "SnTe1-xSbx", "x": 0.767}, "method": {"name": "r²SCAN+rVV10 on a special quasirandom cell of 60 atoms, at 0 K and without the entropy of mixing", "program": "The DFT code, and icet 4.0 for the arrangement", "known_error": "We have no test on such alloys, and in our tests on eight alloys of two metals, the mixing energy missed the measured or fitted one by 17 meV per atom on average, and by 48 in Cu–Au."}, "notes": ["Neither end member was found to have moments, and the cell was calculated without spin.", "The distances are means over each shared site's 6 nearest atoms in the structure that is given, and leave out any bond that the cell has formed since.", "The formation energy is relative to grey Sn, rhombohedral Sb and trigonal Te."], "caution": "Some of these results are doubtful; see the notes after them.", "values": {"mixing_energy_meV_per_atom": 14.6, "interaction_parameter_eV_per_shared_site": 0.163, "formation_energy_eV_per_atom": -0.058, "density_g_per_cm3": 6.73, "volume_Å3_per_atom": 29.85, "volume_above_vegards_law_percent": 2.7, "mean_lengths_of_the_given_structures_bonds_Å": {"Sn–Te": 3.17, "Sn–Sb": 3.1}}, "structure": {"cell": {"a": 6.212}, "sites": [["Sn", "4a", 0, 0, 0], [{"Te": 0.233, "Sb": 0.767}, "4b", 0.5, 0.5, 0.5]], "relaxed_in": "r²SCAN+rVV10", "starting_structure": "one between the relaxed SnTe and SnSb, both begun in the structure of SnTe, which is a measured one from the Crystallography Open Database"}, "ground_state": {"method": "r²SCAN+rVV10", "program": "dft", "energy_above_hull_meV_per_atom": 19}, "notes_on_the_results": {"notes": ["The cell didn't keep the structure that is given, since the atoms of one kind of site moved 0.16 Å together and it was strained by 5%, so its values are those of a distorted form.", "By a learned potential, SnSb would distort in this structure and gain 16 meV per atom. Its energy and volume leave that out, while the alloy's cell was free to distort, so the mixing energy may be too low, and the departure from Vegard's law may be the distortion's.", "Among measured and predicted phases the hull is of SnSb (C2/m) and SnTe (Fm-3m), and lies 4 meV per atom below the end members in this structure, from which the mixing energy is taken.", "The mixing energy takes the end members on the cell's own k-points, and would be 14.1 meV per atom with them on their usual meshes. In our tests on small cells of metals, the k-points left errors of up to 4 meV per atom in the mixing energy.", "The structure is the supercell's average, in SnTe's symmetry, and the atoms lie up to 0.26 Å from its sites. A learned potential took the relaxation's first steps, and DFT finished it."]}, "run_times": {"this_property": ["r²SCAN+rVV10 single point, 7 runs (2 atoms): from 4 s (5×5×5 k-mesh, spin-polarised) to 31 s (1,800 k-points) on 4 vCPUs (AMD EPYC), summing to 82 s.", "r²SCAN+rVV10 single point (60 atoms, 60 k-points): 5.5 min on 16 vCPUs (AMD EPYC).", "r²SCAN+rVV10 relaxation, 3 runs (2 atoms, 4 steps): from 5 s (7×7×7 k-mesh) to 11 s (16×16×16 k-mesh) on 4 vCPUs (AMD EPYC), summing to 23 s.", "r²SCAN+rVV10 relaxation (60 atoms, 3×3×3 k-mesh, 6 steps): 5.1 min on 16 vCPUs (AMD EPYC).", "r²SCAN+rVV10 single point with band energies, 4 runs (2 atoms): from 4 s (7×7×7 k-mesh, bands at 11 k-points) to 7 s (7×7×7 k-mesh, bands at 377 k-points) on 4 vCPUs (AMD EPYC), summing to 22 s.", "r²SCAN+rVV10 single point with density of states (2 atoms, 13×13×13 k-mesh): 5 s on 4 vCPUs (AMD EPYC).", "r²SCAN+rVV10+SOC single point with density of states (2 atoms, 13×13×13 k-mesh): 10 s on 16 vCPUs (AMD EPYC).", "r²SCAN+rVV10+SOC single point with band energies (2 atoms, 13×13×13 k-mesh, bands at 9 k-points): 10 s on 4 vCPUs (AMD EPYC).", "r²SCAN+rVV10+SOC single point with band energies (2 atoms, 13×13×13 k-mesh, with a search for the band edges over many further k-points): 6 s on 16 vCPUs (AMD EPYC).", "The learned potential PET-MAD, first guess at the structure, which DFT may not use (2 atoms): 8 s on 4 vCPUs (Intel Xeon).", "The learned potential PET-MAD, relaxations of the shaken end members, with the choice of their supercell (60 atoms): 72 s on 4 vCPUs (AMD EPYC).", "icet and the learned potential PET-MAD, search for a special quasirandom structure, and its relaxation to start DFT from (60 atoms): 63 s on 4 vCPUs (AMD EPYC).", "Together these used 3.2 vCPU-hours.", "Of these, the runs added for a random alloy's supercell (methods run: r²SCAN+rVV10, a learned potential) used 3.1 vCPU-hours.", "A calculation may also rest on runs that weren't added for it.", "Its runs, timed or not, include those on its pure end members."]}}